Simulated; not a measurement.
{"formula": "Ti5Al2C3", "space_group": "R-3m", "property": "surface energy and work function", "of": {"face": "(0 1 -1 2)", "terminations": ["Al, with C at 0.23 Å beneath it as cut", "TiC, with Al at 0.51 Å beneath it as cut"]}, "method": {"name": "r²SCAN on a slab", "program": "dft", "known_error": "In our r²SCAN tests, work functions were 0.2 eV too low on average and up to 0.7 (37 faces of 16 crystals), and five elements' mean surface energies within 21% of measurement; compounds' are untested."}, "notes": ["The surface stress is rough: in our test on one face of a metal, it went from 0.8 to 1.9 N/m with the mesh and the thickness.", "The cut breaks 28.1 Ti–Ti (2.89 to 3.06 Å), 16.0 Ti–C (2.07 to 2.19 Å), 8.0 Al–Al (3.06 Å) and 8.0 Ti–Al (2.88 to 2.90 Å) bonds per nm², for the two new faces together.", "The slab's two sides differ, so its energy and stress are their means, and any pair of numbers is in the order of the terminations.", "The slab is bare and stoichiometric. A learned potential (PET-OMat) chose its cut and starting positions, from which r²SCAN relaxed it, with its middle held. A reconstruction may have been missed, and no other thickness was tried."], "values": {"mean_surface_energy_J_per_m2": 2.87, "work_function_eV": [4.26, 4.44], "mean_tensile_surface_stress_averaged_over_directions_N_per_m": 0.3, "outer_atoms_move_out_from_slab_middle_A": [{"Al": -0.35}, {"Ti": -0.16, "C": -0.26}]}, "structure": {"cell": {"a": 3.064, "c": 48.531}, "sites": [["Ti", "3a", 0, 0, 0], ["Ti", "6c", 0, 0, 0.1903], ["Ti", "6c", 0, 0, 0.2845], ["Al", "6c", 0, 0, 0.0961], ["C", "3b", 0, 0, 0.5], ["C", "6c", 0, 0, 0.36]], "relaxed_in": "r²SCAN", "starting_structure": "a calculated one from the Materials Project", "slab": {"atoms": 40, "thickness_A": 10.5, "surface_cell": {"a": 3.06, "b": 16.27, "gamma": 90.0}}}, "ground_state": {"method": "r²SCAN", "program": "dft", "energy_above_hull_meV_per_atom": 0, "magnetic_order": "none"}, "notes_on_the_results": {"notes": ["Another cut of this face gives 2.71 J/m²."]}, "run_times": {"this_property": ["The learned potential PET-OMat, first guess at the structure, which DFT may not use (10 atoms): 7 s on 4 vCPUs (AMD EPYC).", "The learned potential PET-OMat, screening and relaxations of candidate slabs, 3 runs (at most 112 atoms): from 96 s (1 face) to 5.2 min (14 faces) on 16 vCPUs, summing to 8.6 min.", "r²SCAN relaxation in a fixed cell, 6 runs (cell with vacuum): from 9 s (10 atoms, 144 k-points, 4 steps) to 20 min (80 atoms, 18 k-points, 6 steps) on 16 vCPUs, summing to 47 min.", "r²SCAN single point, 2 runs (10 atoms, 324 k-points, cell with vacuum): 12 to 13 s each on 4 vCPUs (AMD EPYC).", "r²SCAN single point, 9 runs: from 11 s (10 atoms, 1,620 k-points) to 8.4 min (80 atoms, 36 k-points, cell with vacuum) on 16 vCPUs, summing to 20 min.", "Together these used 20 vCPU-hours.", "These runs were for 6 cuts of its faces together."]}}